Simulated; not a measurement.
{"formula": "Mg2AsN3", "space_group": "Cmc2_1", "property": "band gap under pressure", "method": {"name": "r²SCAN, from cells of slightly less and more volume with the shape and atoms relaxed, at 0 K", "program": "dft", "known_error": "In our tests of r²SCAN on nine mostly stiff crystals without moments, the gap's dE/d ln V was on average 1.0 eV from the measured one and its dE/dP 7 meV per GPa, though a soft crystal's error per GPa can be many times that."}, "notes": ["The remaining notes are on the crystal's structure and ground state.", "The gap in r²SCAN is typically 20 to 30% too narrow, by our tests."], "values": {"gap_slope_with_pressure_meV_per_GPa": 52.6, "gap_slope_with_log_volume_eV": -7.36, "least_direct_gap_slope_with_log_volume_eV": -6.47, "hydrostatic_bulk_modulus_GPa": 140}, "structure": {"cell": {"a": 9.93, "b": 5.746, "c": 5.035}, "sites": [["Mg", "8b", 0.1661, 0.163, 0], ["As", "4a", 0, 0.3333, 0.5007], ["N", "4a", 0, 0.3676, 0.8676], ["N", "8b", 0.1494, 0.1884, 0.414]], "relaxed_in": "r²SCAN", "starting_structure": "a calculated one, made by putting other elements into a structure from the Materials Project or the Crystallography Open Database and relaxing it with the learned potential PET-OMat"}, "ground_state": {"method": "r²SCAN", "program": "dft", "energy_above_hull_meV_per_atom": 0, "band_gap_eV": 3.26, "magnetic_order": "none"}, "notes_on_the_results": {"notes": ["With 2% less and more volume (steps of 0.02 in ln V), and the shape and atoms relaxed, the pressure changes by +2.91 and −2.69 GPa, which is a bulk modulus of 140 GPa. Each 1% of volume changes a by 0.25%, b by 0.28% and c by 0.47%.", "The r²SCAN gap changes by +148 meV when squeezed and by −146 meV when stretched, so dE/d ln V is −7.36 eV and dE/dP is 52.6 meV per GPa.", "The least direct gap changes by +129 meV when squeezed and by −129 meV when stretched, so its dE/d ln V is −6.47 eV and its dE/dP is 46.2 meV per GPa."]}, "run_times": {"this_property": ["r²SCAN relaxation in a fixed cell, 8 runs (12 atoms, 256 k-points): from 6 s (1 step) to 37 s (6 steps) on 16 vCPUs, summing to 2.7 min.", "r²SCAN single point with band energies, 3 runs (12 atoms, 72 k-points, bands at 50 k-points): 8 to 9 s each on 4 vCPUs (AMD EPYC), summing to 25 s.", "Together these used 45 vCPU-minutes."]}}